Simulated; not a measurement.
{"molecule": "ReO2F", "what": "The cross section and rate for the ionisation of fluorodioxorhenium by electrons, with its polarisability, in the gas", "formula": "FO2Re", "about": "Each species is calculated as one molecule in vacuum, in its lowest form found. Molecules are chosen to fill series, and some have never been made.", "series": ["The ions of MO2F, in the gas", "The ions of ReO2X, in the gas", "The ions of ReOₙF, in the gas", "The ions of ReO2Fₙ, in the gas"], "method": {"structure": "The lowest form found of the neutral, a singlet, from starts that the learned potential OrbMol-v2 proposed. It was relaxed in ωB97X-D3(BJ), in PySCF.", "cross_section": "The binary-encounter-Bethe (BEB) model of Kim and Rudd (Phys. Rev. A 50, 3954), a formula with no fitted constant, on the binding and kinetic energies of Hartree–Fock orbitals from PySCF 2.15.1. Those are in def2-TZVP. The level with the largest share (98%) of the orbital that ωB97X-D3(BJ)'s ion lacks is moved to ωB97M-V's vertical ionisation energy, as is any that lies above that, and the others keep Hartree–Fock's energies, which are often too deep. The rates depend strongly on those levels, so they're rougher than the peak. It's the total over all the ions that a collision gives, but leaves out excitation followed by autoionisation. Orbitals of like energies are listed together. Atoms beyond Ne have that basis uncontracted, and SBKJC core potentials, after Huo and Kim (Chem. Phys. Lett. 319, 576). Ionisation from those cores is left out.", "on_G₀W₀'s_levels": "The same sum, on ωB97X-D3(BJ)'s orbitals in that basis, with their binding energies from PySCF's G₀W₀ (density-fitted, by analytic continuation), and with no level moved. Each estimates a band of the photoelectron spectrum, without spin–orbit coupling, though beyond about 20 eV a real band often breaks up into satellites. Levels that DFT puts deeper than 40 eV only keep DFT's energies, and are marked so. A level's make-up is Löwdin's, in the free atoms' orbitals.", "dipole_and_polarisability": "ωB97M-V without its VV10 term, in PySCF, with all electrons in x2c-TZVPPall and diffuse functions. The polarisability is the electronic part alone, from the dipole in small static fields."}, "checks_against_measurements": ["On 1 measured peak cross section of a transition metal's compound, BEB on Hartree–Fock's levels is off by 0.30 Å² (2.0%), but that is too few to judge. BEB on G₀W₀'s levels is off by 9.7%.", "The rates, and the cross sections away from the peak, aren't checked.", "On 23 measured first photoelectron bands of transition metals' compounds (mostly closed shells), G₀W₀ is off by a mean of 0.25 eV (2.6%) and at most 0.7 eV, which passes the limit of 5% that was set beforehand. Their deeper levels aren't checked.", "On 16 measured polarisabilities (of hydrides, halides, three metallocenes and OsO4), ωB97M-V is off by a mean of 0.31 Å³ (3.6%), which passes the limit of 6% that was set beforehand, as do its trends. It had no case like this one, so this counts as unchecked."], "doubts": ["Some of these results are doubtful; see the notes after them."], "vertical_ionisation_energy_eV": {"ωB97M-V": 10.45, "PBE0-D3(BJ)": 10.28, "r²SCAN-D4": 10.11, "B2GP-PLYP-D3(BJ)": 10.9, "CCSD(T)": 10.29}, "Hartree–Fock_orbitals_[binding_eV,kinetic_eV,electrons]": [[11.6, 44.0, 2, "moved to the ionisation energy"], [14.4, 63.6, 2], [14.8, 54.7, 2], [15.6, 65.2, 2], [16.0, 51.7, 2], [17.2, 72.3, 2], [18.0, 60.4, 2], [19.3, 78.5, 2], [19.9, 74.5, 2], [20.9, 77.9, 2], [35.5, 82.2, 4], [44.0, 106.0, 2], [62.6, 53.6, 4], [63.4, 52.7, 2], [105.5, 39.9, 2], [561.6, 794.7, 4], [717.0, 1013.4, 2]], "BEB_cross_section_Å²": {"12 eV": 0.152, "15 eV": 0.475, "20 eV": 1.61, "30 eV": 3.91, "50 eV": 6.18, "70 eV": 7.02, "100 eV": 7.33, "200 eV": 6.49, "500 eV": 4.16, "1000 eV": 2.62}, "its_peak": {"eV": 100, "Å²": 7.33}, "BEB_rate_coefficient_for_Maxwellian_electrons_m³_per_s": {"kT = 2 eV": {"value": 8.5e-17, "with_the_methods'_highest_and_lowest_ionisation_energies": [6.8e-17, 1e-16]}, "kT = 3 eV": {"value": 7.9e-16, "with_the_methods'_highest_and_lowest_ionisation_energies": [6.9e-16, 8.9e-16]}, "kT = 5 eV": {"value": 6.1e-15, "with_the_methods'_highest_and_lowest_ionisation_energies": [5.7e-15, 6.5e-15]}, "kT = 10 eV": {"value": 3.8e-14, "with_the_methods'_highest_and_lowest_ionisation_energies": [3.7e-14, 3.9e-14]}}, "on_G₀W₀'s_levels": {"G₀W₀_levels_[binding_eV,kinetic_eV,electrons,make-up]": [[10.0, 40.8, 2, "59% Re 5d, 28% Re 6s"], [12.9, 66.1, 2, "98% O 2p"], [13.8, 68.6, 2, "74% O 2p"], [13.9, 60.0, 2, "74% O 2p"], [15.0, 54.0, 2, "61% O 2p, 38% Re 5d"], [15.1, 77.8, 2, "45% O 2p, 41% F 2p"], [15.9, 63.0, 2, "61% O 2p, 21% Re 5d"], [16.8, 76.4, 2, "82% F 2p"], [17.3, 70.5, 2, "54% F 2p, 20% Re 5d"], [18.2, 75.8, 2, "65% F 2p, 20% Re 5d"], [29.6, 84.9, 2, "82% O 2s"], [30.3, 82.5, 2, "80% O 2s"], [37.7, 107.2, 2, "90% F 2s"], [55.4, 54.2, 2, "99% Re 5p", "DFT's"], [56.7, 53.0, 4, "95% Re 5p", "DFT's"], [94.4, 40.4, 2, "97% Re 5s", "DFT's"], [525.0, 793.9, 4, "100% O 1s", "DFT's"], [675.3, 1012.9, 2, "100% F 1s", "DFT's"]], "BEB_cross_section_Å²": {"12 eV": 0.227, "15 eV": 0.742, "20 eV": 2.38, "30 eV": 5.0, "50 eV": 7.5, "70 eV": 8.38, "100 eV": 8.63, "200 eV": 7.51, "500 eV": 4.77, "1000 eV": 2.98}, "its_peak": {"eV": 96, "Å²": 8.64}, "BEB_rate_coefficient_for_Maxwellian_electrons_m³_per_s": {"kT = 2 eV": 1.3e-16, "kT = 3 eV": 1.2e-15, "kT = 5 eV": 8.6e-15, "kT = 10 eV": 5e-14}, "agreement": "Its first level, at 10.02 eV, is 3% below ωB97M-V's vertical ionisation energy without its spin–orbit shift. Its peak is 18% above that on Hartree–Fock's levels, and its rate at kT = 3 eV is 49% above theirs."}, "in_ωB97M-V": {"dipole_moment_D": 1.3, "mean_polarisability_Å³": 6.41}, "atoms_in_ωB97X-D3(BJ)_Å": "Re 0.000 0.000 0.000; O -1.039 -0.742 -1.081; O 1.562 -0.585 -0.126; F -0.514 1.307 1.186", "notes_on_the_results": {"doubts": ["In the reference determinant of B2GP-PLYP-D3(BJ), ReO2F⁺ at the neutral's structure is a mixture of spins (⟨S²⟩ is 1.19, against 0.75 for a pure doublet), which makes B2GP-PLYP-D3(BJ) less sure."]}, "run_times": ["ωB97X-D3(BJ) relaxations of a neutral species, with its vibrations, and its single points in four functionals and with spin–orbit coupling, and its ions at that structure, its Hartree–Fock orbitals and its dipole in small fields, in PySCF (4 atoms): 583 s on 4 vCPUs (AMD EPYC).", "ωB97X-D3(BJ) single points of a neutral and its cation, with the neutral's Hartree–Fock orbitals and G0W0 levels, in PySCF (4 atoms): 29 s on 4 vCPUs (AMD EPYC)."]}